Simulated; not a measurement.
{"formula": "KHg2FeCl8", "space_group": "P-1", "property": "effective masses", "method": {"name": "r²SCAN+U+rVV10 without spin–orbit coupling or phonons, as the bare bands' conductivity masses, averaged over each edge's carriers at 300 K", "program": "The DFT code and BoltzTraP2 26.3.1"}, "notes": ["A carrier's mass is the harmonic mean over directions.", "The distance to the next band is the least at one k-point, among the states within 0.1 eV of the edge.", "Spin–orbit coupling on its heavy atoms can change the masses markedly.", "The moments are held in their order, which a real crystal may have lost at 300 K. Another order, even of nearly the same energy, can halve or double a heavy mass.", "Values are capped at 50 mₑ. A heavier mass is only rough, and the interpolation's noise can make it far too light.", "These masses can depend strongly on the U, and with the same U two codes differed by a quarter in one of our tests. Real carriers in such a crystal may hop as small polarons, which are left out.", "The remaining notes are on the crystal's structure and ground state.", "In our tests on five chlorides and bromides, the gap in r²SCAN with a U was up to 1.5 eV too narrow.", "r²SCAN+U+rVV10 can choose the wrong magnetic order, or give one to a crystal that really has none."], "caution": "Some of these results are doubtful; see the notes after them.", "structure": {"cell": {"a": 6.304, "b": 6.494, "c": 8.553, "alpha": 114.18, "beta": 90.7, "gamma": 98.99}, "sites": [["K", "1a", 0, 0, 0], ["Hg", "2i", 0.497, 0.2422, 0.7775], ["Fe", "1b", 0, 0, 0.5], ["Cl", "2i", 0.0732, 0.7125, 0.2237], ["Cl", "2i", 0.1615, 0.8202, 0.6424], ["Cl", "2i", 0.3458, 0.2372, 0.5103], ["Cl", "2i", 0.4788, 0.2744, 0.0703]], "relaxed_in": "r²SCAN+U+rVV10 (U = 2.5 eV on Fe)", "starting_structure": "a calculated one from the Alexandria database"}, "values": {"electron_mass_mₑ": 50, "electron_masses_by_direction_mₑ": {"normal to the bc plane": 34, "at 6° from the normal to the ab plane": 38, "at 3° from b": "over 50"}, "electron_density_of_states_mass_mₑ": 14, "effective_density_of_conduction_states_at_300_K_per_cm3": 1.3e+21, "distance_to_the_next_conduction_band_of_its_spin_eV": 0.02, "hole_mass_mₑ": 3.3, "hole_masses_by_direction_mₑ": {"at 18° from [111]": 1.7, "at 12° from [1−11]": 3.6, "at 21° from [10−1]": 38}, "hole_density_of_states_mass_mₑ": 5.6, "effective_density_of_valence_states_at_300_K_per_cm3": 3.3e+20, "distance_to_the_next_valence_band_of_its_spin_eV": 0.01}, "ground_state": {"method": "r²SCAN+U+rVV10", "program": "dft", "energy_above_hull_meV_per_atom": 48, "magnetic_order": "antiferromagnetic"}, "notes_on_the_results": {"notes": ["Electrons: 34.1 mₑ normal to the bc plane, 38.1 at 6° from the normal to the ab plane and 210 at 3° from b, with a harmonic mean of 49.6. Their density-of-states mass, with all bands and valleys, is 13.9 mₑ. At the edge's own wavevector, the next band of its spin lies 0.04 eV higher. Among the states within 0.1 eV of the edge, that vertical distance falls to about 0.02 eV.", "The magnetic cell is twice as large as the crystal's primitive cell. That folds the bands, so the next band can be the same one, brought from another wavevector.", "The remaining notes are on the crystal's structure and ground state.", "The crystal's relaxation moved far from the starting structure."], "on_the_method": {"known_error": "We have no test on magnets or on bands as narrow as its electrons' and holes', whose masses depend strongly on the functional and the U, and whose real carriers often hop as small polarons."}}, "run_times": {"this_property": ["r²SCAN+U+rVV10 single point with band energies, 5 runs (24 atoms, 72 k-points, spin-polarised): from 58 s (bands at 138 k-points) to 3.2 min (bands at 320 k-points) on 16 vCPUs, summing to 11 min.", "BoltzTraP2, band interpolation and Boltzmann transport (24 atoms, 26 bands, 454 irreducible k-points): 8 s on 4 vCPUs (AMD EPYC).", "Together these used 3.0 vCPU-hours."]}}